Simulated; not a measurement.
{"formula": "Li3Nb6O11", "space_group": "P-3m1", "property": "Bader charges", "method": {"name": "r²SCAN, with Bader's analysis of the density", "program": "our DFT code", "known_error": "In our tests on over 100 crystals, our DFT code's and VASP's mean charges of an element differed by 0.01 e in the median, and by about 0.3 e at most, in perchlorates, where our DFT code's match a calculation with all the electrons."}, "notes": ["Sites are numbered by element in the order of the structure's list, and are given only where an element's atoms differ by 0.05 e or more.", "A Bader charge is not an oxidation state: in a salt it's usually smaller, and in an alloy it also counts how the atoms share the space.", "Our own script averages the atoms' charges, and gives any maximum of the density on a bond between two like atoms of a non-metal or metalloid to those atoms.", "Electrons between the atoms, as in an electride, count as an atom's unless the density has a maximum there.", "The remaining notes are on the crystal's structure and ground state.", "Without a U, r²SCAN can turn an insulating oxide or halide with moments into a metal.", "r²SCAN can give a metal moments that are too large, or that the real one lacks, and can choose the wrong order."], "caution": "The crystal's structure or ground state is in some doubt; see the notes after the results.", "values": {"mean_charges_e": {"Li": 0.91, "Nb": 1.92, "O": -1.29}, "charges_of_unlike_sites_e": {"O1": -1.3, "O2": -1.33, "O3": -1.27}, "mean_basin_volumes_Å3": {"Li": 3.2, "Nb": 11.5, "O": 14.0}}, "structure": {"cell": {"a": 6.065, "c": 7.31}, "sites": [["Li", "1a", 0, 0, 0], ["Li", "2d", "1/3", "2/3", 0.0823], ["Nb", "6i", 0.1578, 0.8422, 0.6622], ["O", "2d", "1/3", "2/3", 0.8073], ["O", "3f", 0.5, 0, 0.5], ["O", "6i", 0.1554, 0.8446, 0.1836]], "relaxed_in": "r²SCAN", "starting_structure": "a calculated one from the Materials Project"}, "ground_state": {"method": "r²SCAN", "program": "our DFT code", "energy_above_hull_meV_per_atom": 121, "magnetic_order": "ferromagnetic", "kind_of_order_is_decided_in_this_method": false}, "notes_on_the_results": {"notes": ["The remaining notes are on the crystal's structure and ground state.", "The magnetic order is undecided, since the lowest states are too close to rank with confidence."]}, "run_times": {"this_property": ["Our DFT code, r²SCAN single point with Bader charges (20 atoms, 486 k-points, spin-polarised): 32 s on 16 vCPUs (AMD EPYC)."]}}